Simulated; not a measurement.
{"formula": "MnPt", "space_group": "P4/mmm", "property": "relaxed structure and ground state", "method": {"name": "LAK", "program": "VASP 6.6.1", "in_general": "The crystal is relaxed with density functional theory in VASP, a plane-wave PAW code, using LAK, a meta-GGA functional, with spin. DFT starts from a learned potential's guess (PET-MAD or PET-OMat) where that lies near the starting structure, and from the starting structure too where the guess goes far. A few collinear magnetic orders are tried wherever a moment survives, and the relaxation keeps the starting symmetry unless such an order lowers it. All this is at 0 K, for perfectly ordered crystals, without zero-point energy, spin–orbit coupling, a Hubbard U or long-range dispersion forces. VASP gives the energies, forces and stresses, and our own optimiser moves the atoms and the cell, with the stress corrected for the finite cutoff."}, "values": {"volume_Å3_per_atom": 15.54, "density_g_per_cm3": 13.36, "formation_energy_eV_per_atom": -0.758, "band_gap_eV": 0.0, "magnetic_order": "antiferromagnetic", "net_spin_moment_μB_per_formula_unit": 0.0, "largest_atomic_spin_moment_μB": 4.15}, "structure": {"cell": {"a": 2.926, "c": 3.63}, "sites": [["Mn", "1a", 0, 0, 0], ["Pt", "1d", 0.5, 0.5, 0.5]], "relaxed_in": "LAK", "starting_structure": "a measured one from the Crystallography Open Database", "before_relaxation": {"space_group": "P4/mmm", "cell": {"a": 2.83, "c": 3.66}, "sites": [["Mn", "1a", 0, 0, 0], ["Pt", "1d", 0.5, 0.5, 0.5]]}}, "measured": ["Measured at an unlisted temperature: a = 2.830 Å and c = 3.660 Å (Philosophical Magazine, Serie 8 10, 291, 1964; COD 1523307). The relaxed volume is 6.0% larger."], "notes_on_the_results": {"notes": ["Relaxed MnPt: space group P4/mmm, 2 atoms in the primitive cell, 15.54 Å³ per atom, 13.36 g/cm³", "Neighbours: Mn has 8 Pt at 2.75 Å and 4 Mn at 2.93 Å [cuboctahedron]. Pt has 8 Mn at 2.75 Å and 4 Pt at 2.93 Å [cuboctahedron].", "Formation energy: −0.758 eV per atom, from antiferromagnetic δ-Mn (space group Im-3m, not its usual form) and fcc Pt (space group Fm-3m, ferromagnetic in LAK, unlike the real metal).", "Magnetism: antiferromagnetic, with no net moment. Spins are opposed in half of the Mn–Mn pairs at 2.93 Å and in none at 3.63 Å. The spins form alternating (100) layers, 2.9 Å apart. The moments within atomic spheres, whose radii are about 0.4 of each atom's shortest bond and so grow with it, are Mn ±4.15 μB.", "This is the lowest state found from eight collinear starts. On the structure relaxed from parallel spins, rougher runs with fewer k-points give the states these energies in meV per Mn, by the share of Mn–Mn pairs that are opposed: this order (half at 2.99 Å, none at 3.50 Å and all at 4.23 Å), −24; parallel, 0; all at 2.99 Å, all at 3.50 Å and none at 4.23 Å, +13.6; half at 2.99 Å, none at 3.50 Å and half at 4.23 Å, +23. With each relaxed and with the full k-points, this state lies 42 meV per Mn below parallel spins. The list leaves out further states, from +32 up.", "This order strains the crystal by up to 0.5%, which is averaged out in the structure above.", "Band gap (LAK): none, so it is a metal. The density of states at the Fermi level, averaged over about 0.1 eV, is 0.29 per eV per atom."]}, "run_times": {"this_calculation": ["VASP, LAK single point, 13 runs (spin-polarised, light settings): from 49 s (2 atoms, 150 k-points) to 5.3 min (4 atoms, 686 k-points) on 4 vCPUs, summing to 32 min.", "VASP, LAK single point (8 atoms, 384 k-points, spin-polarised, light settings): 4.6 min on 16 vCPUs (Intel Xeon).", "The learned potential PET-OMat, finite-difference Hessian to precondition DFT's relaxation, 5 runs: from 9 s (4 atoms) to 12 s (2 atoms) on 4 vCPUs (Intel Xeon), summing to 51 s.", "VASP, LAK relaxation, 5 runs (spin-polarised): from 3.1 min (2 atoms, 1,536 k-points, 4 steps) to 15 min (4 atoms, 1,764 k-points, 4 steps) on 16 vCPUs, summing to 32 min.", "VASP, LAK single point with band energies (4 atoms, 1,764 k-points, bands at 318 k-points, spin-polarised): 11 min on 16 vCPUs (Intel Xeon).", "Together these used 15 vCPU-hours."]}}